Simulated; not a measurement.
{"formula": "Ba3MgAu3", "space_group": "C2/m", "property": "Bader charges", "method": {"name": "r²SCAN, with Bader's analysis of the density", "program": "our DFT code", "known_error": "In our tests on over 100 crystals, our DFT code's and VASP's mean charges of an element differed by 0.01 e in the median, and by about 0.3 e at most, in perchlorates, where our DFT code's match a calculation with all the electrons."}, "notes": ["Sites are numbered by element in the order of the structure's list, and are given only where an element's atoms differ by 0.05 e or more.", "A Bader charge is not an oxidation state: in a salt it's usually smaller, and in an alloy it also counts how the atoms share the space.", "Our own script averages the atoms' charges, and gives any maximum of the density on a bond between two like atoms of a non-metal or metalloid to those atoms.", "Electrons between the atoms, as in an electride, count as an atom's unless the density has a maximum there.", "The values leave out spin–orbit coupling."], "structure": {"cell": {"a": 12.888, "b": 4.584, "c": 16.326, "beta": 110.98}, "sites": [["Ba", "4i", 0.0162, 0, 0.3818], ["Ba", "4i", 0.0968, 0, 0.9215], ["Ba", "4i", 0.2376, 0, 0.2311], ["Mg", "4i", 0.2594, 0, 0.5813], ["Au", "4i", 0.3665, 0, 0.4559], ["Au", "4i", 0.3875, 0, 0.9227], ["Au", "4i", 0.4511, 0, 0.7571]], "relaxed_in": "r²SCAN", "starting_structure": "a calculated one from the Alexandria database"}, "values": {"mean_charges_e": {"Ba": 1.17, "Mg": 1.28, "Au": -1.59}, "charges_of_unlike_sites_e": {"Au1": -1.98, "Au2": -1.24, "Au3": -1.56}, "mean_basin_volumes_Å3": {"Ba": 31.0, "Mg": 10.4, "Au": 40.5}}, "ground_state": {"method": "r²SCAN", "program": "our DFT code", "energy_above_hull_meV_per_atom": 18, "magnetic_order": "none"}, "run_times": {"this_property": ["Our DFT code, r²SCAN single point with Bader charges (14 atoms, 216 k-points): 27 s on 16 vCPUs (AMD EPYC)."]}}